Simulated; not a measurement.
{"property": "adsorption energy", "adsorbate": "BMe3", "adsorbate_name": "trimethylborane", "adsorbate_formula": "C3H9B", "surface": "bare anatase TiO₂(101)", "series": ["Adsorption of compounds of B on bare anatase TiO₂(101), changing the ligands", "Adsorption of the compounds MMe3 on bare anatase TiO₂(101), changing the central atom M", "Adsorption of BMe3 on bare oxides, changing the oxide"], "definition": "The energy of the slab with one adsorbate, less those of the relaxed clean slab and the free adsorbate, so that a negative one means binding. It has no zero-point, thermal or spin–orbit term.", "method": "Plane-wave PAW DFT, with a dipole correction and Gaussian smearing of 0.01 eV, extrapolated to none. r²SCAN+rVV10 relaxed the slabs at a cutoff of 570 eV with the Γ point. rev-vdW-DF2, RPBE-D3, HSE06-D3 and ωB97M-V are self-consistent single points on those structures, at 510 eV (570 for ωB97M-V). D3 is the dftd3 library's, with zero damping for RPBE and Becke–Johnson damping for HSE06. The free adsorbate is in a box, at Γ, relaxed from a conformer that the learned potential OrbMol chose. The DFT code's cutoffs are the middle of a smooth edge, and its single points have its search for lower electronic states. The slab's runs have no spin, and that with the adsorbate was tested for a magnetic state.", "slab": "The slab was cut from the bulk crystal, with 4 corrugated layers, of which the lowest is held. Its back is bare and relaxed. Its cell has 96 O and 48 Ti, and one adsorbate on one side, which is 0.86 per nm².", "search": "The learned potential PET-MAD with D3 and another learned potential proposed poses from 240 starts and 48 further moves. DFT took a few steps in 10 trials, and went on to relax 4. The search was for the whole molecule, and didn't look for its reactions, whose products may lie much lower. Starts were put in contact, so a barrier may lie between the gas and a structure here.", "known_errors": "Against 25 measured energies of small molecules on bare MgO, TiO₂ and ZnO, r²SCAN+rVV10 passed our check. It missed them by 0.12 eV on average (20% of their mean), always binding too strongly, and changes between like cases by 0.08 eV (23%). The other methods' errors in the energies were 9% in rev-vdW-DF2, 17% in RPBE-D3, 24% in HSE06-D3 and 19% in ωB97M-V. None of those adsorbates had B, so this case counts as unchecked. In 76 adsorptions of molecules on silicon and, less often, its oxide and nitride, mostly weak ones, the mean differences from our values corrected to CCSD(T) were 8% (0.05 eV) for r²SCAN+rVV10, 10% for rev-vdW-DF2, 12% for ωB97M-V, 15% for RPBE-D3 and 17% for HSE06-D3. In 70 random cases, two searches that were at least as thorough as this one differed by over 0.05 eV in five (by up to 1.2 eV, or about 50%), and in a sixth only one of them found a minimum with the molecule whole. So a lower structure is missed in a few per cent or more. In 25 cases, 1.3 to 2 times the area moved the energy by 0.02 eV on average (1%), and 0.19 at most. In 27 cases on nine crystalline faces, a slab half as thick again moved it by 0.01 eV on average (1%) and 0.08 at most, but on rutile TiO₂(110) the thickness moved it by up to 0.3 eV (12%).", "adsorption_energy_eV": {"r²SCAN+rVV10": -0.64, "rev-vdW-DF2": -0.48, "RPBE-D3": -0.62, "HSE06-D3": -0.68, "ωB97M-V": -0.67}, "agreement": "The 5 functionals agree on the sign. They span 0.20 eV, or 31% of r²SCAN+rVV10's value.", "log10_of_the_desorption_rate_per_s": {"about": "Only an estimate, which takes the binding energy for the barrier. Its prefactor of 1e16 per second is assumed, and could be off by two or three powers of ten. Each 0.1 eV of error in the energy is about another, and r²SCAN+rVV10 mostly binds too strongly, so the true rate is probably higher, and may lie outside the range. A reaction may come first.", "150 °C": {"r²SCAN+rVV10": 8, "range_over_the_functionals": [8, 10]}, "300 °C": {"r²SCAN+rVV10": 10, "range_over_the_functionals": [10, 12]}}, "in_r²SCAN+rVV10": {"geometry": {"about": "A bond here is a distance within 0.4 Å of the sum of two covalent radii, or 0.3 Å with H, and a partial one within about 0.7 Å.", "binding": "Its H is near enough to the surface's Ti for a long or partial bond.", "bonds_to_the_surface": {"adsorbate H (which had bonds to 1 C) to surface Ti (which had bonds to 5 O)": {"ang": [2.59], "bond_index_ICOBI": [0.02]}}, "height_of_its_lowest_C_over_the_outermost_O_ang": 1.98, "its_most_changed_bonds_free_and_adsorbed_ang": {"B–C": [[1.567, 1.577], [1.568, 1.577], [1.567, 1.567]]}, "largest_move_in_the_slab_but_for_H_ang": {"O": 0.07}, "shortest_distance_to_its_periodic_images_ang": 6.67}, "parts_of_the_energy_eV": {"straining_the_slab": 0.04, "straining_the_adsorbate": 0.04, "joining_the_two_in_those_shapes": -0.72}, "rVV10's_term_within_the_whole_eV": -0.33, "bader_charges_e": {"net_on_the_adsorbate's_atoms": 0.02, "at_its_closest_bonds_before_and_after": {"adsorbate H (which had bonds to 1 C)": [-0.02, -0.03], "surface Ti (which had bonds to 5 O)": [2.29, 2.3]}}, "dipole_of_the_free_adsorbate_debye": 0.04, "shift_of_the_vacuum_level_on_adsorption_eV": -0.26, "other_relaxed_structures": [{"binding": "Its B is bonded to 1 O of the surface.", "closest_bonds": ["adsorbate B (which had bonds to 3 C) to surface O (which had bonds to 2 Ti), 1.68 Å"], "energy_from_the_same_zero_eV": -0.63}, {"binding": "Its B is bonded to 1 O of the surface; 1 of its C is bonded to 1 Ti of the surface.", "closest_bonds": ["adsorbate B (which had bonds to 3 C) to surface O (which had bonds to 2 Ti), 1.58 Å", "adsorbate C (which had bonds to 1 B and 3 H) to surface Ti (which had bonds to 5 O), 2.45 Å"], "energy_from_the_same_zero_eV": -0.6}], "structure": {"about": "In Å, from the slab's nearest atom, with z along the outward normal.", "cell_ang": [[11.325, 0.0, 0.0], [0.0, 10.247, 0.0], [0.0, 0.0, 34.0]], "adsorbate": ["B 1.87 -3.60 2.30", "C 0.49 -2.91 1.97", "H -0.20 -2.96 2.81", "H 0.00 -3.51 1.19", "H 0.57 -1.86 1.66", "C 3.26 -2.91 1.97", "H 3.94 -2.96 2.82", "H 3.75 -3.51 1.20", "H 3.18 -1.86 1.67", "C 1.87 -4.96 3.07", "H 1.86 -4.72 4.14", "H 2.76 -5.56 2.89", "H 0.98 -5.56 2.88"], "nearest_atoms_of_the_slab": ["O 0.00 0.00 0.00", "O 3.76 0.00 0.00", "Ti -0.01 -1.62 -0.85", "Ti 3.77 -1.62 -0.85", "O -0.01 -3.57 -1.45", "O 3.77 -3.57 -1.45", "O 1.88 -2.11 -0.73", "O 1.88 -5.11 -0.04", "O -1.89 -5.13 -0.02", "O 5.64 -5.13 -0.02", "O -1.90 -2.13 -0.65", "O 5.66 -2.13 -0.65", "Ti -1.90 -3.96 -1.44", "Ti 5.65 -3.96 -1.44", "Ti 1.88 -3.94 -1.48"]}}, "orbital_levels_from_the_vacuum_eV": {"about": "A thin slab's edges differ from a thick crystal's, and may be those of either face. An empty level within 1.2 eV of the vacuum is left out.", "r²SCAN+rVV10": {"clean_slab_over_the_whole_zone": {"highest_filled": -7.73, "lowest_empty": -4.96}, "free_adsorbate": {"highest_filled": -7.38}, "clean_slab_on_the_mesh": {"highest_filled": -7.85, "lowest_empty": -4.96}, "with_the_adsorbate_on_the_mesh": {"highest_filled": -7.55, "lowest_empty": -4.71, "shares_of_those_on_the_adsorbate": [0.9, 0.0]}}, "HSE06": {"clean_slab_over_the_whole_zone": {"highest_filled": -8.46, "lowest_empty": -4.55}, "free_adsorbate": {"highest_filled": -8.11}, "clean_slab_on_the_mesh": {"highest_filled": -8.58, "lowest_empty": -4.55}, "with_the_adsorbate_on_the_mesh": {"highest_filled": -8.25, "lowest_empty": -4.31, "shares_of_those_on_the_adsorbate": [0.93, 0.0]}}}, "runs_below": "They are those on the slab with its adsorbate, and any that ran out of memory. The references' had like inputs, and are left out with their warnings. The first steps were stopped after six on purpose, which the DFT code can call a failure.", "run_times": ["relaxations with a learned potential, and not DFT (157 atoms): 30 s on one shared H100.", "search for poses with the learned potential PET-MAD-S 1.6.0 and D3 (157 atoms): 2,597 s on 16 vCPUs (AMD EPYC).", "r²SCAN+rVV10 first steps from several poses in the DFT code, 3 runs (157 atoms): 253 to 889 s each on 8 vCPUs (AMD EPYC, Intel Xeon).", "r²SCAN+rVV10 relaxation, 3 runs (157 atoms): 48 to 168 s each on 8 vCPUs (AMD EPYC, Intel Xeon).", "r²SCAN+rVV10 single point, 3 runs (157 atoms): 375 to 818 s each on 8 vCPUs (AMD EPYC, Intel Xeon).", "rev-vdW-DF2 and RPBE single points (157 atoms): 144 s on 8 vCPUs (Intel Xeon).", "HSE06 single point (157 atoms): 1,188 s on 8 vCPUs (Intel Xeon).", "run in the DFT code that needed more memory: 920 s on 8 vCPUs (AMD EPYC).", "ωB97M-V single point (157 atoms): 1,771 s on 16 vCPUs (AMD EPYC)."]}